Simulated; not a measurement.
{"formula": "Cs3Tl(SeO3)2", "space_group": "P-3m1", "property": "spin–orbit splittings at the band edges", "method": {"name": "r²SCAN with spin–orbit coupling", "program": "dft", "known_error": "In our tests on 11 semiconductors with no atom heavier than tellurium, r²SCAN's split-off energies were typically 5% under the measured ones (in Carrier and Wei, arXiv:cond-mat/0403409), while its gaps are usually too narrow, and its spin splittings have had only one test against measurement (Sakano et al., arXiv:1205.3005)."}, "notes": ["The bands, and so the gap, were made self-consistent with spin–orbit coupling, with no atom moved.", "The crystal has an inversion, which with time reversal keeps every level twofold, so no band's spins are split.", "The remaining notes are on the crystal's structure and ground state.", "The gap in r²SCAN is typically 20 to 30% too narrow, by our tests.", "With spin–orbit coupling a gap in r²SCAN is usually too narrow, so it needn't be nearer the real one than the gap without."], "values": {"r²SCAN_gap_without_the_coupling_eV": 3.31, "r²SCAN_gap_with_the_coupling_eV": 2.85, "valence_top_at": "A", "conduction_bottom_at": "A", "valence_spin_splitting_meV": 0, "valence_spin_splitting_coefficient_α_eV_Å": 0, "conduction_split_off_energy_eV": 0.66, "conduction_spin_splitting_meV": 0, "conduction_spin_splitting_coefficient_α_eV_Å": 0}, "structure": {"cell": {"a": 6.481, "c": 7.887}, "sites": [["Cs", "1a", 0, 0, 0], ["Cs", "2d", "1/3", "2/3", 0.3473], ["Tl", "1b", 0, 0, 0.5], ["Se", "2d", "1/3", "2/3", 0.8097], ["O", "6i", 0.1958, 0.8042, 0.7195]], "relaxed_in": "r²SCAN", "starting_structure": "a guess, made by putting other elements into another crystal's structure, and relaxing or resizing it with learned potentials"}, "ground_state": {"method": "r²SCAN", "program": "dft", "energy_above_hull_meV_per_atom": 3, "magnetic_order": "none"}, "notes_on_the_results": {"notes": ["Without the coupling, the conduction edge at A has three levels within 236 meV. With it, the second pair of levels there lies 594 meV higher than the first, and the third 774 meV higher. That fits one threefold level which the crystal field has split, with a split-off energy of 659 meV, though the levels' orbitals weren't examined.", "Without the coupling, the valence edge isn't a threefold level that lies clear of the other bands, so it gets no split-off energy."]}, "run_times": {"this_property": ["r²SCAN+SOC single point with band energies (12 atoms, 36 k-points, with a search for the band edges over many further k-points): 12 s on 16 vCPUs (Intel Xeon)."]}}